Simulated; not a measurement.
{"material": "amorphous Zn₆₄Sn₃₁In₅ oxide", "nominal_atomic_percent": {"In": 2.14, "O": 57.17, "Sn": 13.28, "Zn": 27.41}, "how_its_cells_were_made": "The learned potential PET-MAD-S 1.6 cooled 6 melts of about 98 atoms (starting temperature 3200 to 3800 K) at 71 to 83 K/ps, with its pressure corrected to DFT's, to 45% of their starting temperature, and then to 300 K in a few ps. VASP, in r²SCAN+rVV10 without spin, then relaxed each glass's atoms and volume at 0 K. Springs kept the hot anions from pairing. So fast a quench leaves more disorder than a real glass has, and the composition may really crystallise or unmix.", "cell": "Number 1 of 6. One cell's values scatter about the glass's.", "atoms_in_the_cell": {"In": 2, "O": 56, "Sn": 13, "Zn": 27}, "structure": {"method": "A learned potential's quench, last relaxed in r²SCAN+rVV10 by our DFT code.", "cubic_cell_side_angstrom": 10.7, "positions_angstrom": {"In": [[7.42, 8.77, 7.99], [3.76, 6.86, 4.51]], "O": [[9.92, 6.83, 3.8], [6.87, 5.12, 0.6], [9.27, 0.87, 9.98], [4.24, 1.16, 6.5], [9.85, 7.03, 1.03], [5.75, 0.23, 4.46], [2.43, 3.35, 1.98], [6.75, 2.07, 9.97], [7.19, 0.91, 7.19], [8.03, 3.83, 7.26], [7.83, 8.93, 5.97], [2.41, 7.86, 8.3], [2.23, 0.34, 4.61], [2.46, 7.62, 2.7], [5.82, 10.39, 1.18], [9.76, 4.08, 5.01], [5.15, 9.39, 6.95], [8.71, 6.31, 9.33], [8.63, 9.34, 0.84], [4.04, 10.48, 9.45], [3.71, 8.04, 0.34], [1.18, 5.43, 10.25], [2.7, 8.57, 5.42], [7.72, 6.17, 5.9], [9.82, 0.59, 5.12], [3.57, 2.62, 4.2], [3.92, 2.56, 10.17], [1.15, 2.95, 6.48], [4.89, 6.6, 6.31], [4.74, 5.71, 3.02], [0.1, 8.59, 5.78], [10.19, 4.14, 1.55], [10.61, 6.11, 7.02], [7.75, 4.55, 3.28], [8.14, 10.02, 3.44], [1.08, 2.43, 10.13], [5.91, 4.56, 8.83], [5.73, 3.94, 5.58], [7.2, 7.58, 2.93], [9.25, 3.55, 9.86], [1.16, 8.96, 10.49], [5.07, 8.5, 4.19], [0.36, 1.47, 2.27], [1.86, 6.01, 4.81], [6.77, 10.08, 9.4], [3.95, 5.09, 0.26], [1.25, 0.12, 7.77], [5.9, 7.6, 8.89], [5.52, 2.87, 1.84], [8.43, 1.59, 1.65], [3.12, 4.26, 7.25], [9.79, 1.7, 7.59], [3.02, 0.2, 1.79], [7.49, 2.18, 4.6], [9.57, 8.79, 8.43], [0.13, 9.19, 2.89]], "Sn": [[9.83, 5.35, 10.68], [7.75, 0.21, 5.29], [2.41, 3.82, 0.04], [10.09, 2.28, 0.63], [7.74, 4.18, 5.27], [8.14, 2.28, 8.51], [4.09, 10.05, 5.34], [7.56, 0.27, 0.33], [2.27, 1.56, 2.99], [4.95, 4.83, 7.16], [9.03, 8.23, 2.49], [1.07, 7.81, 4.16], [5.56, 3.67, 10.67]], "Zn": [[10.07, 10.61, 8.37], [2.14, 7.18, 10.11], [10.17, 2.37, 5.72], [5.18, 9.02, 10.25], [6.6, 7.6, 5.04], [1.29, 4.92, 6.31], [7.26, 2.72, 2.66], [9.33, 7.26, 5.7], [0.83, 10.43, 5.85], [9.97, 8.53, 10.35], [2.2, 9.16, 1.47], [6.79, 6.18, 9.73], [0.96, 2.1, 8.22], [9.88, 0.26, 3.15], [5.37, 2.08, 5.02], [6.63, 5.83, 2.37], [0.66, 7.83, 7.52], [9.82, 4.91, 3.27], [9.02, 5.38, 7.69], [6.14, 9.55, 2.89], [4.2, 0.83, 0.41], [2.95, 2.51, 6.17], [4.22, 7.88, 7.68], [5.31, 0.38, 8.04], [2.3, 9.82, 9.07], [3.86, 6.61, 1.54], [4.15, 3.9, 2.86]]}}, "density": {"method": "The volume that VASP's r²SCAN+rVV10 gave after the learned potential's quench.", "known_error": "It was 4% from the measured density (root mean square) in 45 oxide glasses and dense films.", "g_per_cm3": 6.01}, "thermal_conductivity": {"method": "Calculated by the harmonic theory of Allen and Feldman, in r²SCAN+rVV10 without spin, by our plane-wave PAW DFT code. That relaxed the cell's atoms again at its volume, to 0.003 eV/Å, and found its force constants by perturbation theory, at 500 eV and Γ. They were interpolated to 4×4×4 wavevectors, with the long-ranged forces of the Born charges. A mode's diffusivity sums its couplings to the others by the heat flux, and we gave that sum's delta function a Gaussian's standard deviation of 0.99 meV, which is four spacings of the lower half of the modes. The modes have Bose–Einstein statistics, and the structure is frozen at every temperature. Anharmonicity, the long free paths of sound waves, any electrons' heat and a film's interfaces are left out.", "known_error": "It usually reads low, and it failed its check on films. For about 55 bulk oxide glasses at room temperature, it gave a median 0.8 of the measured value, and 0.65 to 1.1 for eight in ten. About a quarter of those were measured as diffusivities, which we multiplied by our own heat capacities. For 19 oxide and nitride films the median was 0.8 too, but that range was 0.5 to 1.6, and it predicted the changes between one laboratory's films no better than assuming none. In–Zn and In–Ga–Zn oxides read 0.45 to 0.75, and no oxide of Hf or Zr could be checked. Other temperatures are nearly unchecked, and the cold values can be much lower still, as Si₃N₄'s was at 100 K.", "at_300_k_w_per_m_k": 0.78, "along_x_y_and_z_at_300_k_w_per_m_k": [0.802, 0.81, 0.728], "by_temperature_w_per_m_k": {"100 K": 0.444, "150 K": 0.579, "200 K": 0.672, "250 K": 0.736, "300 K": 0.78, "400 K": 0.833, "500 K": 0.862, "600 K": 0.879}}, "dielectric_response": {"method": "Perturbation theory in r²SCAN+rVV10 by our DFT code, on a shifted 2×2×2 mesh, with the ions' part from the harmonic modes at Γ. One soft mode can dominate that part in a cell.", "known_error": "These weren't themselves checked against measurements. In 356 oxide cells both constants were a median 2% above those of a method in VASP, whose static constant erred by about 25% against measured oxides. That one was 1.6 to 1.8 times too high for five of nine films with much La or Zr, and only 0.4 to 0.6 of the four highest measured constants, those of Nb₂O₅, SrTa₂O₆, LaLuO₃ and a bismuth borate.", "electronic_dielectric_constant": 4.27, "static_dielectric_constant": 14.2, "mean_born_charges_e": {"In": 3.18, "O": -2.06, "Sn": 3.95, "Zn": 2.13}}, "run_times": ["r²SCAN+rVV10 relaxation, perturbation theory with a field and Allen–Feldman sums in our DFT code (98 atoms): 682 s on 16 vCPUs (AMD EPYC)."]}